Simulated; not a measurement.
{"formula": "CaAl2SiO6", "space_group": "P2/c", "property": "Bader charges", "method": {"name": "r²SCAN, with Bader's analysis of the density", "program": "our DFT code", "known_error": "In our tests on over 100 crystals, our DFT code's and VASP's mean charges of an element differed by 0.01 e in the median, and by about 0.3 e at most, in perchlorates, where our DFT code's match a calculation with all the electrons."}, "notes": ["A Bader charge is not an oxidation state: in a salt it's usually smaller, and in an alloy it also counts how the atoms share the space.", "Our own script averages the atoms' charges, and gives any maximum of the density on a bond between two like atoms of a non-metal or metalloid to those atoms.", "The remaining notes are on the crystal's structure and ground state.", "The gap in r²SCAN is typically 20 to 30% too narrow, by our tests."], "values": {"mean_charges_e": {"Ca": 1.62, "Al": 2.58, "Si": 3.32, "O": -1.69}, "mean_basin_volumes_Å3": {"Ca": 11.3, "Al": 3.4, "Si": 2.7, "O": 14.1}}, "structure": {"cell": {"a": 5.275, "b": 8.659, "c": 9.599, "beta": 105.65}, "sites": [["Ca", "2e", 0, 0.0575, 0.25], ["Ca", "2f", 0.5, 0.4356, 0.25], ["Al", "2e", 0, 0.6611, 0.25], ["Al", "2f", 0.5, 0.8443, 0.25], ["Al", "4g", 0.3231, 0.1529, 0.0341], ["Si", "4g", 0.1745, 0.3475, 0.4576], ["O", "4g", 0.1185, 0.2759, 0.1046], ["O", "4g", 0.1949, 0.4872, 0.8825], ["O", "4g", 0.2323, 0.1776, 0.8464], ["O", "4g", 0.2638, 0.342, 0.6356], ["O", "4g", 0.303, 0.0212, 0.6164], ["O", "4g", 0.3665, 0.2356, 0.3938]], "relaxed_in": "r²SCAN", "starting_structure": "a calculated one from the Open Quantum Materials Database"}, "ground_state": {"method": "r²SCAN", "program": "our DFT code", "energy_above_hull_meV_per_atom": 21, "magnetic_order": "none"}, "run_times": {"this_property": ["Our DFT code, r²SCAN single point with Bader charges (40 atoms, 90 k-points): 24 s on 16 vCPUs (Intel Xeon)."]}}